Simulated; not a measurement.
{"formula": "Rb2AgBiF6", "space_group": "P2_1/c", "property": "refractive index and optical absorption", "method": {"name": "r²SCAN by independent particles, moved to HSE06's gap, without excitons, local fields, phonons or spin–orbit coupling", "program": "dft", "known_error": "In our tests on 54 crystals with direct gaps over 1.2 eV, it missed the refractive index measured below the gap by 3% on average, while Abbe numbers were about a quarter too high, and absorption near the edge was often only half the measured."}, "notes": ["If p, d or f levels of Bi form a band edge, spin–orbit coupling mixes them, which can brighten a weak or forbidden transition, though not one that parity forbids.", "The onsets share the error of HSE06's gap. In our tests on 56 compounds of Tl, Pb or Bi, HSE06 without spin–orbit coupling missed the measured gap by 0.5 eV on average, and was usually too wide.", "Coordinates of k are in the reciprocal axes of the conventional cell.", "The remaining notes are on the crystal's structure and ground state.", "r²SCAN puts Cu's and Ag's filled d levels too high, so such a compound's gap is typically 1 to 2 eV too narrow, and can close.", "With spin–orbit coupling a gap in r²SCAN is usually too narrow, so it needn't be nearer the real one than the gap without."], "caution": "Some of these results are doubtful; see the notes after them.", "structure": {"cell": {"a": 6.435, "b": 6.572, "c": 11.108, "beta": 124.84}, "sites": [["Rb", "4e", 0.2376, 0.0422, 0.7489], ["Ag", "2a", 0, 0, 0], ["Bi", "2d", 0.5, 0, 0.5], ["F", "4e", 0.1809, 0.1995, 0.4619], ["F", "4e", 0.258, 0.7223, 0.4558], ["F", "4e", 0.3376, 0.0275, 0.2587]], "relaxed_in": "r²SCAN", "starting_structure": "a calculated one from the Open Quantum Materials Database"}, "values": {"refractive_index_at_long_wavelengths": 1.6, "electronic_permittivity": 2.57, "refractive_index_at_589_nm": 1.63, "birefringence_at_long_wavelengths": 0.002, "birefringence_at_589_nm": 0.002, "abbe_number": 35, "onset_of_direct_absorption_at_1_per_μm_eV": 5.1, "onset_above_band_gap_eV": 0.68, "onset_of_direct_absorption_at_10_per_μm_eV": 5.15, "direct_absorption_at_589_nm_per_μm": 0, "efficiency_of_an_ideal_solar_cell_0.5_μm_thick_by_direct_absorption_percent": 0.0}, "ground_state": {"method": "r²SCAN", "program": "dft", "energy_above_hull_meV_per_atom": 37, "magnetic_order": "none"}, "notes_on_the_results": {"notes": ["Every transition is moved up by 1.21 eV, which makes the least direct gap 4.97 eV, as in HSE06. The band gap in HSE06 is 4.42 eV, and without phonons nothing is absorbed between the two.", "The transition across r²SCAN's least direct gap, at a point near k = (0.1, 0.3, −0.27), is forbidden or nearly so: its Kane energy 2|p|²/m is under 0.01 eV. The first transition at that point whose mean Kane energy is 1 eV or more lies 1.66 eV higher.", "The polarisations' onsets lie close together: their spread, from where one reaches 1 per μm to where all do, is 0.03 eV.", "Up to 12 eV, the mean ε₂, smoothed by 0.1 eV, has 5 peaks, of which the lowest in energy and the most prominent are 1.6 at 5.3 eV, 2.8 at 6.4 eV, 2.0 at 8.2 eV and 2.8 at 10.3 eV.", "Spin–orbit coupling, which is left out, narrows the least direct gap by 0.78 eV, and may move the onsets by as much."]}, "run_times": {"this_property": ["HSE06 single point with band energies (20 atoms, 18 k-points, bands at 9 k-points): 57 s on 16 vCPUs (Intel Xeon).", "r²SCAN single point with independent-particle optics (20 atoms, 48 k-points, 24-point k-mesh for the optics, 169 bands, k·p interpolation between the k-points): 1.8 min on 4 vCPUs (Intel Xeon).", "r²SCAN single point with independent-particle optics (20 atoms, 48 k-points, 1 k-point for the optics, 40 empty bands): 46 s on 4 vCPUs (Intel Xeon).", "Together these used 26 vCPU-minutes."]}}